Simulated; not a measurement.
{"formula": "CuHfF6", "space_group": "C2/m", "property": "orbital make-up of the electronic states", "method": {"name": "r²SCAN+U (U = 3 eV on Cu), with Löwdin's projections of the states", "program": "our DFT code", "known_error": "In our tests on eleven compounds of Cr to Ni, VASP's U, which acts on other orbitals than our DFT code's, gave the d states 1 to 9 points more of the valence edge, in one made the lowest empty state another band's, and moved the d states' centre up by up to 0.4 eV and the anion's p down by up to 0.6 in the five where those were compared, while another choice of orbitals often changes a share by 10 to 60% of itself."}, "notes": ["Our DFT code projects the states on free atoms' orbitals, made orthogonal by Löwdin's method, and our own script averages over energy, so counts and shares are approximate.", "A shell's centre is the mean energy of the middle 80% of its filled states, over all its element's atoms, and its marks are the means around their 10% and 90% points. Its count includes its share of the bonds, so a formally empty shell has one too.", "What a shell has below the lowest energy that is counted, as in the 2s bands of N, O and F, is left out, so its count can be short.", "Energies are from the valence-band top, and states are counted down to −12 eV. A shell may have gaps between its marks, so its centre is a mean and needn't be a level. Weight in a distant band can pull a mark far out, and the centre too.", "The U lowers the filled states of the shell that it acts on and raises the empty ones, so these figures depend on its size.", "The shares of the highest filled and the lowest empty state are means over any states that are degenerate with them. Those within 0.3 eV can differ, since a flatter band nearby can outweigh that state.", "The rest of the states lies in shells that aren't named, such as most elements' outer s, or in no orbital, as between the atoms. Most metals' empty p shells aren't projected on, so their neighbours' counts and shares take in part of that weight.", "These states are calculated without spin–orbit coupling, which would split Hf 5d.", "The remaining notes are on the crystal's structure and ground state.", "In our tests on five chlorides and bromides, the gap in r²SCAN with a U was up to 1.5 eV too narrow. We have tested no fluoride, whose gap may be several eV too narrow.", "r²SCAN+U can choose the wrong magnetic order, or give one to a crystal that really has none."], "caution": "The crystal's structure or ground state is in some doubt; see the notes after the results.", "structure": {"cell": {"a": 7.701, "b": 8.138, "c": 5.502, "beta": 133.75}, "sites": [["Cu", "2a", 0, 0, 0], ["Hf", "2b", 0, 0.5, 0], ["F", "4g", 0, 0.2558, 0], ["F", "4i", 0.1966, 0, 0.9083], ["F", "4i", 0.3008, 0, 0.5062]], "relaxed_in": "r²SCAN+U (U = 3 eV on Cu)", "starting_structure": "a calculated one, made by putting other elements into a structure from the Materials Project or the Crystallography Open Database and relaxing it with the learned potential PET-OMat"}, "values": {"filled_shells": {"Cu 3d": {"electrons_per_atom": 9.0, "centre_eV": -2.77, "lower_mark_eV": -5.1, "upper_mark_eV": -0.6}, "Hf 5d": {"electrons_per_atom": 1.4, "centre_eV": -3.76, "lower_mark_eV": -5.3, "upper_mark_eV": -2.4}, "F 2p": {"electrons_per_atom": 5.6, "centre_eV": -2.91, "lower_mark_eV": -4.9, "upper_mark_eV": -1.6}}, "shares_within_0.3_eV_of_the_valence_band_top_percent": {"Cu 3d": 63, "F 2p": 33, "Hf 5d": 1, "the rest": 3}, "shares_within_0.3_eV_of_the_conduction_band_bottom_percent": {"Cu 3d": 83, "F 2p": 12, "Hf 5d": 1, "the rest": 4}, "shares_of_the_highest_filled_state_percent": {"Cu 3d": 60, "F 2p": 37, "the rest": 3}, "shares_of_the_lowest_empty_state_percent": {"Cu 3d": 83, "F 2p": 11, "Hf 5d": 2, "the rest": 4}}, "ground_state": {"method": "r²SCAN+U", "program": "our DFT code", "energy_above_hull_meV_per_atom": 37, "magnetic_order": "antiferromagnetic"}, "notes_on_the_results": {"notes": ["The remaining notes are on the crystal's structure and ground state.", "The electrons with a U may settle in several states, and this is the lowest that a search found in this cell."]}, "run_times": {"this_property": ["Our DFT code, r²SCAN+U single point with density of states (16 atoms, 90 k-points, 864-point k-mesh for the density of states, spin-polarised): 2.0 min on 16 vCPUs (AMD EPYC)."]}}